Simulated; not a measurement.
{"formula": "Ti4Sn2CO", "space_group": "P-3m1", "property": "Mössbauer parameters", "of": {"nucleus": "119Sn"}, "method": {"name": "r²SCAN", "program": "dft", "known_error": "In our tests its isomer shifts missed 27 measured ones by 0.12 mm/s on average, and its splittings were typically a quarter off, and too large for tin(II)."}, "notes": ["The parameters are for atoms at rest. Velocities are for the γ ray of 23.87 keV. The splitting has the sign of eQVzz, for the excited level's tabulated quadrupole moment Q of −132 mb (Stone, IAEA, INDC(NDS)-0833, 2021).", "The isomer shift is against CaSnO₃ or SnO₂, from the density at the nucleus by a straight line that is fitted to the measured shifts of 27 sites. How well it ranks similar crystals hasn't been tested.", "Spin–orbit coupling is left out, which can move the gradients at and beside Sn. In our tests it moved some heavy elements' by next to nothing, and Bi's in Bi₂Se₃ by over half."], "values": {"sites": {"Sn": {"isomer_shift_mm_per_s": 2.02, "quadrupole_splitting_mm_per_s": 2.29, "Vzz_1e21_V_per_m2": -27.6, "asymmetry": 0, "Vzz_axis": "along c"}}}, "structure": {"cell": {"a": 3.2, "c": 13.319}, "sites": [["Ti", "2d", "1/3", "2/3", 0.0826], ["Ti", "2d", "1/3", "2/3", 0.4253], ["Sn", "2d", "1/3", "2/3", 0.7449], ["C", "1a", 0, 0, 0], ["O", "1b", 0, 0, 0.5]], "relaxed_in": "r²SCAN", "starting_structure": "a calculated one from the Open Quantum Materials Database"}, "ground_state": {"method": "r²SCAN", "program": "dft", "energy_above_hull_meV_per_atom": 100, "magnetic_order": "none"}, "notes_on_the_results": {"notes": ["By Löwdin's projections, Sn's valence shell holds 1.45 s and 2.95 p electrons, of which the p orbital along the axis of Vzz holds 1.25 electrons, and the two across it 0.85 each on average. These counts move charge from anions to cations, so they compare only between sites with like neighbours, and to about 0.03 electron. In our tests such counts followed large changes of a gradient, but not always those of about 10%. In a few test crystals an s electron was worth about +3.6 mm/s of shift, and a p electron −0.4."]}, "run_times": {"this_property": ["r²SCAN single point with electric field gradients, 2 runs (8 atoms): 20 s (2,000 k-points) and 34 s (4,375 k-points) on 16 vCPUs (Intel Xeon).", "r²SCAN single point (8 atoms, 972 k-points): 21 s on 4 vCPUs (Intel Xeon).", "Together these used 16 vCPU-minutes."]}}